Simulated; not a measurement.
{"formula": "Ag5Pb2O6", "space_group": "P-31m", "property": "plasma frequency and Fermi velocity", "method": {"name": "r²SCAN", "program": "The DFT code and BoltzTraP2 26.3.1", "known_error": "In our tests on 28 metals, its plasma frequencies missed the measured ones by 13% in the median and were mostly too high, most of all in the magnets Fe and FeSn, at 1.7 and 2.6 times the measured."}, "notes": ["BoltzTraP2 interpolated the bands from 366 irreducible k-points. The sums over the Fermi surface are at 300 K, without spin–orbit coupling. The plasma frequency is Drude's, unscreened. All electrons are taken to have one mean free path λ, which isn't calculated. Correlations that make electrons heavier are left out."], "values": {"plasma_frequency_eV": 2.43, "rms_fermi_velocity_1e5_m_per_s": 6.01, "resistivity_times_mean_free_path_1e-16_ohm_m2": 49.7, "lowest_plasma_frequency_eV": 1.96, "highest_plasma_frequency_eV": 2.64, "resistivity_times_mean_free_path_along_best_axis_1e-16_ohm_m2": 42.1, "resistivity_times_mean_free_path_along_worst_axis_1e-16_ohm_m2": 78.4}, "structure": {"cell": {"a": 5.947, "c": 6.468}, "sites": [["Ag", "2e", 0, 0, 0.2251], ["Ag", "3f", 0.5, 0, 0], ["Pb", "2d", "1/3", "2/3", 0.5], ["O", "6k", 0.3783, 0, 0.3085]], "relaxed_in": "r²SCAN", "starting_structure": "a calculated one from the Materials Project"}, "ground_state": {"method": "r²SCAN", "program": "dft", "energy_above_hull_meV_per_atom": 0, "magnetic_order": "none"}, "notes_on_the_results": {"notes": ["The plasma frequency is 2.64 eV in the ab plane and 1.96 along c, with a root mean square of 2.43. On their own k-mesh, these sums have 0.096 states per eV and atom at the Fermi level.", "The resistivity times λ is 42.1 × 10⁻¹⁶ Ω m² in the ab plane and 78.4 along c, with a harmonic mean of 49.7.", "The remaining notes are on the crystal's structure and ground state.", "The crystal's relaxation began in space group P31m with 13 atoms in the primitive cell, and ended within 0.03 Å of the higher symmetry of space group P-31m."]}, "run_times": {"this_property": ["r²SCAN single point with band energies, 5 runs (13 atoms, 294 k-points): from 13 s (bands at 55 k-points) to 31 s (bands at 320 k-points) on 16 vCPUs (AMD EPYC), summing to 1.9 min.", "BoltzTraP2, band interpolation and Boltzmann transport, 3 runs (13 atoms, 2 bands): from 2 s (55 irreducible k-points) to 3 s (366 irreducible k-points) on 4 vCPUs (AMD EPYC), summing to 7 s.", "Together these used 31 vCPU-minutes."]}}